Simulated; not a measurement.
{"step": "AlH(CH3)2Cl* + Ti(CH3)Cl2* → Ti(CH3)2Cl2* + AlH(CH3)Cl*", "face": "Al₃Ti(110)", "about": "Part of a network of reactions for the thermal atomic layer deposition of Al3Ti on itself. The slab was cut from the crystal at rev-vdW-DF2's lattice (a = 3.833, c = 8.610 Å), and is 8.1 Å thick, with its lowest 57% of atoms held and Al outermost. In rev-vdW-DF2 it had the lowest surface energy of 23 endings of 9 low-index faces that aren't polar, each in its smallest cell, at chemical potentials midway between those of the film's equilibria with its two neighbouring solids. In rev-vdW-DF2's tests of this slab with Cl, CO and an adatom, a finer k-mesh than the energies' moved an energy of adsorption by up to 0.03 eV (1.9%), a wider cell (where the site was the same) by 0.007 eV (0.5%), and more held layers by 0.07 eV (4.5%), where the percentages are of those energies' mean size.", "method": "Plane-wave PAW DFT in our DFT code. rev-vdW-DF2 made the structures and vibrations, from starts that learned potentials proposed, and r²SCAN+rVV10, optB88-vdW and RPBE are single points on those structures. optB88-vdW is close kin to rev-vdW-DF2, so their agreement shows little, and RPBE has no dispersion, so it binds large fragments too weakly. A star marks what is adsorbed. Each fragment is alone in its cell on a clean face, where a film that grows is crowded and rough. Energies are electronic, with no zero-point energy unless they say so. The slab is Al66Ti18, with its lowest 48 atoms held, in a cell of 1.40 nm² by 25 Å, with a dipole correction. Its k-mesh is 2×2 shifted for structures and 3×3 shifted for energies, which are extrapolated from a Gaussian smearing of 0.2 eV. Each energy had a search for lower electronic states. rev-vdW-DF2's also tested for a magnet, and the other methods have spin only where it found one. Wavenumbers are with the slab held still, so by the reduced mass the stretch of a bond to one of its atoms is too low, by up to about half where that atom is much the lighter. Reactants and products are each at their lowest found, and apart, from runs that aren't among those timed here. Atoms count as bonded within 1.22 times the sum of their covalent radii plus 0.1 Å, and hollows of different stacking aren't told apart.", "search": "The learned potential PET-MAD began 18 scans and 40 guesses with the bonds half made, and refined the lowest, which it also tried at 24 other places. Another learned potential climbed from 32 copies of the lowest tops. DFT tried 3 of the lowest paths, and a lower one may exist. Moves between sites and conformers are taken to be faster than the step. One calculator jumped between all these structures, which is the likely cause of any warning on its trajectory's energy.", "known_errors": ["Against 15 barriers of small molecules on Ru, Rh, Ir and NiAl, derived from measurements (three are those of functionals that match molecular beams, one of them RPBE), the mean absolute error was 0.41 eV (46% of the mean size) in rev-vdW-DF2, 0.50 (55%) in r²SCAN+rVV10, 0.35 (39%) in optB88-vdW and 0.16 (18%) in RPBE. On average rev-vdW-DF2 put the 7 from the gas 0.56 eV (77%) too low, the 5 splittings on the surface 0.29 eV (31%) too low and the 3 recombinations 0.28 eV (22%) too high. In rev-vdW-DF2, 29 differences between them of over 0.2 eV (0.87 on average) were 58% off, and 86% had the right sign. So rev-vdW-DF2 missed our pass mark (0.2 eV and 25%, with differences under 50% off and 85% right in sign). RPBE met it. Trends between faces are barely tested. No measured case had a halogen, a precursor or a large ligand, or was on Mo or a silicide.", "In all 26 whole reactions that were checked against tabulated enthalpies (of metal halides, carbonyls and RuO₄), all four methods put the way from the gaseous precursor to the film too far uphill, by a mean 1.6 to 1.9 eV a molecule (47% to 57% of the mean size). Their spread doesn't show this error, and how it's shared among the steps is unknown.", "A random 162 steps were searched again on PET-MAD alone, about three times as hard and from another seed. In rev-vdW-DF2 its top was over 0.1 eV lower (about 14% of a typical barrier) in 24, and that much higher in 11. Only 10 of the lower ones were converged saddles that lead to the products, and those were at most 0.5 eV lower.", "As a test of the program alone, VASP made r²SCAN+rVV10 single points on the same structures for 1099 steps of smaller fragments without spin. Its barriers differed from our DFT code's by a mean 0.004 eV (0.6% of their mean size), and by at most 0.03."], "outcome": "The top is a saddle that was converged on DFT's forces, with a negative curvature along its mode. DFT relaxations from its two sides gave the structures before and after it. Those could stop at 0.05 eV/Å, so either may be a shelf and no true minimum.", "top_above_the_reactants_eV": {"rev-vdW-DF2": 0.52, "r²SCAN+rVV10": 0.67, "optB88-vdW": 0.53, "RPBE": 0.74, "range": "0.22 eV, 36% of their mean size (0.15 eV without RPBE)"}, "reaction_energy_eV": {"rev-vdW-DF2": -0.38, "r²SCAN+rVV10": -0.27, "optB88-vdW": -0.39, "RPBE": -0.37, "range": "0.12 eV, 34% of their mean size (0.12 eV without RPBE)", "signs": "agree"}, "rates": {"about": "By transition-state theory, at kT/h over the highest in free energy of the top and the two sides, with no tunnelling, diffusion or count of equivalent paths. Where two fragments meet, a constant is per site, and is to be multiplied by both coverages. The adsorbate's atoms vibrate harmonically on a rigid slab, with imaginary modes and those under 50 cm⁻¹ raised to that, which understates the entropy of what is loosely bound.", "°C": [200, 300, 400], "forward": {"rev-vdW-DF2_zero_point_change_to_the_top_eV": -0.01, "rev-vdW-DF2_prefactor_over_the_top_at_300_°C_per_s": "1.6e+12", "log10_rate_constant_per_s": {"rev-vdW-DF2": [6.8, 7.7, 8.4], "r²SCAN+rVV10": [5.2, 6.4, 7.3], "optB88-vdW": [6.7, 7.7, 8.4], "RPBE": [4.4, 5.8, 6.8], "range": [2.4, 1.9, 1.6], "range_without_RPBE": [1.6, 1.3, 1.1]}}, "backward": {"rev-vdW-DF2_zero_point_change_to_the_top_eV": -0.03, "rev-vdW-DF2_prefactor_over_the_top_at_300_°C_per_s": "5.0e+12", "log10_rate_constant_per_s": {"rev-vdW-DF2": [3.3, 5.0, 6.2], "r²SCAN+rVV10": [3.0, 4.7, 5.9], "optB88-vdW": [3.3, 5.0, 6.1], "RPBE": [1.2, 3.2, 4.6], "range": [2.1, 1.8, 1.6], "range_without_RPBE": [0.3, 0.3, 0.3]}}}, "in_rev-vdW-DF2": {"apart": {"AlH(CH3)2Cl*": "Al to 2 Al and 1 Ti; C to 1 Al; Cl to 1 Al; H to 1 Al and 1 Ti", "Ti(CH3)Cl2*": "Ti to 4 Al and 1 Ti; C to 1 Al; Cl to 1 Al (×2)", "AlH(CH3)Cl*": "Al to 4 Al and 1 Ti; Cl to 1 Al; H to 1 Al", "Ti(CH3)2Cl2*": "Ti to 4 Al and 1 Ti; C to 1 Al (×2); Cl to 1 Al (×2)"}, "along_the_path": {"before": {"eV_against_the_top_on_the_structures_mesh": -0.25, "parting_Al1–C6_Å": 1.97, "forming_C6–Ti12_Å": 4.19, "bonded": "Al to 1 Al and 1 Ti; Cl to 1 Al (×3); H to 1 Al and 1 Ti; Ti to 4 Al and 1 Ti; C to 1 Al"}, "top": {"eV_against_the_top_on_the_structures_mesh": 0.0, "parting_Al1–C6_Å": 2.2, "forming_C6–Ti12_Å": 3.08, "bonded": "Al to 2 Al and 1 Ti; C to 1 Al (×2); Cl to 1 Al (×3); H to 1 Al and 1 Ti; Ti to 4 Al and 1 Ti"}, "after": {"eV_against_the_top_on_the_structures_mesh": -0.35, "parting_Al1–C6_Å": 3.36, "forming_C6–Ti12_Å": 2.34, "bonded": "Al to 2 Al and 1 Ti; C to 1 Al (×2); Cl to 1 Al (×3); H to 2 Al and 1 Ti; Ti to 4 Al and 1 Ti"}}, "at_the_top": {"bonds_to_the_slab_Å": {"Al1–Al(s)": [2.64, 2.89], "Al1–Ti(s)": [2.85], "C6–Al(s)": [2.28], "Cl10–Al(s)": [2.44], "H11–Ti(s)": [1.83], "H11–Al(s)": [1.85], "Ti12–Ti(s)": [2.64], "Ti12–Al(s)": [2.77, 2.81, 2.95, 3.02], "C13–Al(s)": [2.22], "Cl17–Al(s)": [2.36], "Cl18–Al(s)": [2.42]}, "own_bonds_Å": {"Al1–C2": 1.97, "Al1–C6": 2.2, "Al1–Cl10": 2.36, "Al1–H11": 1.81, "Ti12–C13": 2.25, "Ti12–H14": 2.13, "Ti12–Cl17": 2.44, "Ti12–Cl18": 2.45}, "bader_charge_e": -2.61, "bader_charges_e": {"Al1": 1.83, "C2": -0.7, "C6": -0.87, "Cl10": -0.86, "Ti12": 1.1, "C13": -0.69, "Cl17": -0.76, "Cl18": -0.77}, "work_function_eV": {"clean": 4.3, "with_it": 4.25}, "d_band_centre_of_the_bonded_atoms_when_clean_eV": 1.23, "largest_move_of_a_slab_atom_Å": 0.19, "wavenumbers_cm-1": "113i 58 66 78 83 105 118 126 129 135 151 162 164 173 187 193 209 226 235 255 268 274 284 298 368 392 410 488 570 599 614 640 647 661 1071 1182 1192 1211 1337 1358 1390 1390 1394 1410 1428 2736 2857 2899 2914 2935 2990 2990 2993 3011", "structure_Å": "Al1 0.00 0.00 1.62; C2 -1.50 0.01 2.90; H3 -2.00 0.98 2.98; H4 -1.15 -0.27 3.91; H5 -2.27 -0.73 2.60; C6 1.08 1.74 2.42; H7 2.06 2.21 2.62; H8 1.14 0.98 3.23; H9 0.27 2.43 2.71; Cl10 1.31 -1.81 2.39; H11 -0.39 -1.26 0.38; Ti12 2.84 4.05 1.40; C13 1.12 5.25 2.22; H14 1.68 4.76 3.05; H15 1.02 6.29 2.59; H16 0.12 4.80 2.20; Cl17 4.23 5.80 2.37; Cl18 4.40 2.42 2.36; Ti(s) -0.06 -0.39 -1.20; Al(s) 1.31 1.76 0.15; Al(s) -1.45 1.79 -0.12; Al(s) 1.44 -2.61 0.10; Al(s) -1.49 -2.66 -0.11; Ti(s) 2.72 3.90 -1.23; Al(s) 4.13 6.15 0.04; Al(s) 4.09 1.74 0.06; Al(s) 1.32 5.99 0.13"}}, "doubts": ["Some of these results are doubtful; see the notes after them."], "notes_on_the_results": {"doubts": ["Ti(CH3)Cl2* has a moment in r²SCAN+rVV10 that differs from rev-vdW-DF2's by over 2 μB, so that energy may include the slab's own magnetism."]}, "run_times": ["a search for a fragment's poses with the learned potential PET-MAD (95 atoms): 455 s on 16 vCPUs (AMD EPYC).", "a search for a step's saddles with the learned potential PET-MAD (102 atoms): 1,545 s on 16 vCPUs (AMD EPYC).", "rev-vdW-DF2 search for a saddle and its ends in our DFT code, with the learned potential PET-MAD choosing the steps (102 atoms): 761 s on 16 vCPUs (AMD EPYC).", "rev-vdW-DF2 relaxation of a slab in our DFT code (84 atoms): 22 s on 16 vCPUs (AMD EPYC).", "rev-vdW-DF2 single point on a slab in our DFT code, with a search for lower electronic states, 3 runs (84 to 102 atoms): 16 to 302 s each on 16 vCPUs (AMD EPYC).", "r²SCAN+rVV10 single point on a slab in our DFT code, with a search for lower electronic states, 2 runs (84 to 102 atoms): 87 to 186 s each on 16 vCPUs (AMD EPYC, Intel Xeon).", "optB88-vdW single point on a slab in our DFT code, with a search for lower electronic states, 2 runs (84 to 102 atoms): 23 to 143 s each on 16 vCPUs (AMD EPYC, Intel Xeon).", "RPBE single point on a slab in our DFT code, with a search for lower electronic states, 2 runs (84 to 102 atoms): 21 to 335 s each on 16 vCPUs (AMD EPYC, Intel Xeon).", "searches for saddles and their ends with a learned potential, and not DFT (102 atoms): 31 s on one shared H100.", "rev-vdW-DF2 force constants of an adsorbate by finite differences in our DFT code, 3 runs (102 atoms): 414 to 928 s each on 16 vCPUs (AMD EPYC, Intel Xeon)."]}